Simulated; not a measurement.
{"formula": "TeSe2", "space_group": "R-3m", "property": "point defect", "of": {"defect": "Nb on Te's site"}, "method": {"name": "r²SCAN+rVV10 supercell at one k-point, searched from several starting structures in PBEsol, corrected for its size, and set against HSE06's band edges", "program": "VASP 6.6.1, with our DFT code for the band edges and the permittivity, and pydefect 0.10.1 for the correction", "known_error": "Twenty donors' levels were 0.15 eV from measured ones on average, but the seven deeper than 0.1 eV were 0.4 off and the worst 1.4; formation energies were 0.5 eV off for Schottky and Frenkel pairs, nearly all in halides, and a like calculation of neutral oxygen vacancies was 0.8 eV off."}, "notes": ["Charges from +1 to −1 were calculated, in a supercell of 48 atoms whose images lie 11.0 Å apart. There, at one mean-value k-point, away from Γ, VASP relaxed eleven defect structures with PBEsol, and then, with r²SCAN+rVV10, the best at each charge that the defect held. A relaxation stops, often at its first step in the second functional, once it is predicted to gain under 4 meV more in the first or 8 meV in the second, and that gain is counted. One that runs out of steps may have up to 50 meV left. The size correction (after Kumagai and Oba) uses a static permittivity of 10 to 165 by axis, from our DFT code's perturbation theory with r²SCAN. That functional gives this crystal a direct gap of only 0.25 eV, so the permittivity is a rough one, from a coarse k-mesh that avoids the points of high symmetry.", "Where Nb has a partly filled d or f shell, its levels are less sure, since r²SCAN misplaces such a shell.", "Only the nearest neighbours are listed, so longer bonds may be left out.", "The remaining notes are on the crystal's structure and ground state.", "The ground state's two gaps alone don't show whether spin–orbit coupling has inverted the bands.", "With spin–orbit coupling a gap in r²SCAN+rVV10 is usually too narrow, unless the bands are inverted, so it needn't be nearer the real one than the gap without."], "caution": "Some of these results are doubtful; see the notes after them.", "structure": {"cell": {"a": 3.937, "c": 18.792}, "sites": [["Te", "3a", 0, 0, 0], ["Se", "6c", 0, 0, 0.2448]], "relaxed_in": "r²SCAN+rVV10", "starting_structure": "a calculated one from the Alexandria database"}, "values": {"host_band_gap_eV": 0.41, "stable_charges": [1, 0], "transition_levels": [{"charges": "+1/0", "above_valence_band_eV": 0.41, "below_conduction_band_eV": 0.0, "kind": "shallow donor"}], "formation_energy_with_fermi_level_at_valence_band_top_eV": {"+1": 0.03, "0": 0.44}, "formation_energy_with_fermi_level_in_mid_gap_eV": 0.24, "growth_for_these_energies": {"favours_the_defect": "most", "chemical_potentials_from_elements_at_0_K_eV": {"Nb": -3.24, "Te": -0.03}, "in_equilibrium_with": ["the phases into which the crystal would decompose, in its place", "elemental Se", "solid TeSe from the Materials Project", "solid Nb₂Se₉ from the Materials Project"]}}, "ground_state": {"method": "r²SCAN+rVV10", "program": "our DFT code", "energy_above_hull_meV_per_atom": 19, "magnetic_order": "none"}, "notes_on_the_results": {"notes": ["Aligned by the mean electrostatic potential, HSE06's valence-band top lies 0.11 eV below r²SCAN+rVV10's, and its conduction-band bottom 0.08 eV above r²SCAN+rVV10's, whose gap is 0.22 eV with the supercell's settings. These values leave out spin–orbit coupling, which narrows the ground state's gap by 0.12 eV. Unless it is said below, a deep level stays put while those edges move, so its depth changes by that edge's shift.", "The level (+1/0) is shallow: no deeper state of its electron was found by a search that began in PBEsol, and a hydrogen-like model with a calculated band mass of 0.12 free-electron masses binds it by under 0.01 eV.", "At a charge of +1, it has 6 Se at 2.62 Å, where Te had 6 Se at 2.82 Å.", "These energies put the crystal 15 meV per atom above its competing phases of other formulas, which is within the functional's error, so it is taken as level with them, which narrows the chemical potentials' range or fixes them.", "With the Fermi level at the valence-band top, the formation energy is 1.72 eV at a charge of −1. By these runs that charge is never stable, and in a larger cell the defect may not keep it.", "The remaining notes are on the crystal's structure and ground state.", "The crystal lies 19 meV per atom above another structure of this formula, one from the Materials Project in space group C2, whose strongest bonds, judged by their lengths, form chains.", "In r²SCAN+rVV10, a gap as narrow as this crystal's is often half the real one, or less."]}, "run_times": {"this_property": ["Our DFT code, r²SCAN single point, 2 runs (3 atoms): 6 s (108 k-points) and 6 s (500 k-points) on 4 vCPUs (AMD EPYC).", "Our DFT code, r²SCAN single point with band energies, 5 runs (3 atoms, 256 k-points): from 5 s (bands at 15 k-points) to 9 s (bands at 156 k-points) on 4 vCPUs (AMD EPYC), summing to 31 s.", "Our DFT code, HSE06 single point with band energies, 2 runs (3 atoms, 196 k-points, bands at 3 k-points): 26 to 27 s each on 16 vCPUs (AMD EPYC).", "Our DFT code, r²SCAN DFPT permittivity and Born charges with their ground state (3 atoms, 108 k-points): 91 s on 4 vCPUs (AMD EPYC).", "Our DFT code, r²SCAN DFPT Γ-point phonons with their ground state (3 atoms, 108 k-points): 2.6 min on 4 vCPUs (AMD EPYC).", "pydefect, finite-size charge corrections, 11 runs: 3 to 4 s each on 4 vCPUs (AMD EPYC), summing to 38 s.", "Its runs, timed or not, include those on the perfect crystal, and any on an element, but not those behind its hull of competing phases."]}}